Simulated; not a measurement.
{"material": "amorphous Ti₆₉Nb₁₇Ge₁₄ oxide", "family": "optical oxide films and glasses", "design": {"base": "Ti", "second": "Ge", "second_percent": 14, "third": "Nb", "third_percent": 17, "fourth": null, "fourth_percent": 0}, "nominal_atomic_percent": {"Ge": 4.54, "Nb": 5.51, "O": 67.59, "Ti": 22.37}, "method": "One cell of this glass, which learned potentials quenched from the melt and DFT then relaxed. One cell's values scatter about the glass's. Springs kept the hot anions from pairing. So fast a quench leaves more disorder than a real glass has, and the composition may really crystallise or unmix. VASP then calculated the cells in r²SCAN+rVV10 at one k-point, without spin. A cell counts as relaxed if no force is over 0.15 eV/Å. A learned potential proposes how the ions follow a strain or a field, and directions in which it slides are pinned. That can leave one cell's modulus a fifth too high. The moduli are Voigt's averages, an upper bound. Neighbours are counted within 1.32 times the cation's usual distance to its three nearest anions, and their means are over the cations. The mean bond length averages each kind of bond's median. The formation energy is from the elements' crystals and molecules, whose runs had their own cutoff and k-meshes, with no correction. The electrons' responses are plain r²SCAN's. The spectrum is of independent electrons on a finer mesh, with the empty bands raised by HSE06's shift. Tauc's line is fitted where α is 30,000 to 200,000 per cm, and no gap is given where it ends well below the cells' lowest transitions. The index is at 633 nm, from ε∞ in a finite field, with that spectrum's dispersion.", "check_against_measurements": {"summary": "Against measurements on dense films and bulk glasses of oxides and oxynitrides, this method's mean error, and its root-mean-square error in a change, were: density 1% low and 5% (45 cases); Young's modulus 18% low and 21% (29 cases); index 1% high and 3% (34 cases); dielectric constant κ 3% low and 37% (76 cases); Tauc gap 13% low and 23% (31 cases, and 1 with no value). Over amorphous materials of all sorts, they were 1% high and 2% for 50 bond lengths, and 1% high and 13% for 53 coordination numbers. No formation energy or thermal conductivity was compared.", "properties": {"density": {"bar": "met", "least_change_taken_as_resolved": "12%"}, "Young's modulus": {"bar": "missed, with an error in a change of 21% (23% among films), against a bar of 11% and 64% for predicting no change", "least_change_taken_as_resolved": "26%"}, "refractive index": {"bar": "missed, with an error in a change of 4.1% among films, against a bar of 3.5% and 19% for predicting no change", "least_change_taken_as_resolved": "7%"}, "dielectric constant κ": {"bar": "missed, with an error in a change of 37% (45% among films), against a bar of 15% and 90% for predicting no change", "least_change_taken_as_resolved": "57%"}, "Tauc gap": {"bar": "missed, with an error in a change of 23%, against a bar of 9% and 39% for predicting no change", "least_change_taken_as_resolved": "26%"}, "mean bond length": {"bar": "missed, with an error in a change of 2.7% among films, against a bar of 2% and 22% for predicting no change", "least_change_taken_as_resolved": "4%"}, "mean coordination number": {"bar": "missed, with an error in a change of 13% (15% among films), against a bar of 10% and 69% for predicting no change", "least_change_taken_as_resolved": "17%"}}}, "atoms_in_the_cell": {"Ge": 4, "Nb": 6, "O": 67, "Ti": 22}, "density_g_per_cm3": 4.16, "youngs_modulus_gpa": 108.658, "mean_coordination": 5.531, "mean_bond_length_angstrom": 1.928, "formation_energy_ev_per_atom": -3.0, "bulk_modulus_gpa": 80.427, "shear_modulus_gpa": 42.617, "failures": [], "structure_from_the_learned_potential": {"cubic_cell_side_angstrom": 10.581, "positions_angstrom": {"Ge": [[6.574, 0.257, 1.054], [7.194, 2.234, 3.962], [2.655, 10.468, 2.871], [9.126, 0.098, 6.829]], "Nb": [[6.048, 7.585, 4.345], [8.289, 2.65, 1.013], [0.17, 6.428, 6.433], [10.425, 1.099, 3.616], [1.821, 3.267, 7.907], [0.494, 9.308, 1.248]], "O": [[8.557, 3.434, 9.743], [6.968, 6.871, 6.262], [7.162, 6.33, 9.146], [0.971, 7.238, 8.141], [4.486, 6.871, 5.442], [6.842, 3.944, 0.626], [2.811, 8.875, 3.818], [9.514, 6.066, 2.988], [5.197, 0.242, 10.549], [6.832, 0.966, 5.115], [1.099, 4.765, 1.758], [7.774, 8.278, 4.036], [8.617, 1.479, 3.018], [10.093, 5.374, 10.469], [0.098, 2.952, 3.812], [7.862, 4.392, 7.608], [0.323, 2.762, 9.118], [5.194, 0.33, 8.107], [2.556, 9.276, 1.435], [5.437, 4.687, 6.604], [1.294, 1.907, 6.753], [7.098, 6.42, 1.489], [9.359, 7.946, 1.389], [0.134, 4.565, 7.388], [7.634, 9.775, 6.906], [10.369, 9.825, 7.7], [6.585, 5.7, 4.101], [2.699, 4.251, 6.548], [5.032, 4.935, 9.657], [4.706, 4.695, 1.897], [8.352, 8.526, 9.493], [1.844, 0.641, 4.371], [2.121, 6.853, 6.005], [3.25, 2.189, 8.475], [8.047, 3.429, 5.051], [7.129, 9.347, 1.656], [2.687, 9.603, 6.594], [3.523, 6.393, 8.27], [9.041, 5.575, 5.572], [1.128, 0.582, 2.065], [4.108, 0.782, 2.655], [0.756, 7.731, 10.462], [8.175, 3.91, 2.634], [0.661, 5.126, 4.769], [5.682, 8.441, 7.851], [7.937, 0.987, 0.186], [10.078, 9.666, 2.971], [2.164, 4.33, 9.799], [5.758, 3.261, 3.68], [1.07, 7.511, 2.357], [3.109, 8.91, 9.276], [2.964, 3.131, 3.333], [8.893, 1.72, 7.431], [10.153, 2.65, 1.106], [6.398, 1.691, 2.072], [5.688, 8.24, 10.445], [6.086, 2.794, 8.823], [2.893, 5.997, 3.356], [10.42, 9.991, 10.316], [5.212, 9.175, 5.247], [9.296, 7.336, 7.502], [10.397, 7.795, 5.102], [4.105, 2.712, 0.486], [3.138, 6.579, 0.555], [4.944, 7.685, 2.851], [4.288, 1.118, 5.822], [9.818, 0.461, 5.237]], "Ti": [[10.169, 8.48, 8.902], [3.817, 4.665, 0.229], [7.391, 7.675, 7.883], [3.859, 5.629, 6.691], [2.418, 7.289, 9.416], [3.103, 7.429, 2.264], [4.458, 2.603, 2.416], [7.105, 4.992, 5.968], [5.825, 0.008, 6.27], [4.811, 1.782, 9.353], [6.511, 4.95, 2.313], [9.47, 4.522, 4.151], [7.344, 7.92, 0.469], [10.491, 6.426, 1.37], [0.497, 3.91, 0.09], [1.833, 4.533, 3.455], [4.894, 9.311, 9.21], [6.855, 4.491, 9.335], [3.176, 8.266, 5.496], [9.337, 3.308, 8.063], [9.484, 7.969, 3.563], [2.6, 0.76, 6.067]]}}, "structure_relaxed_by_dft": {"cubic_cell_side_angstrom": 10.588, "positions_angstrom": {"Ge": [[6.571, 0.241, 1.069], [7.205, 2.252, 3.925], [2.662, 10.474, 2.872], [9.101, 0.108, 6.82]], "Nb": [[6.062, 7.606, 4.384], [8.283, 2.644, 0.996], [0.167, 6.424, 6.442], [10.424, 1.081, 3.6], [1.848, 3.275, 7.915], [0.507, 9.31, 1.246]], "O": [[8.567, 3.436, 9.739], [6.969, 6.878, 6.276], [7.214, 6.359, 9.214], [0.971, 7.286, 8.13], [4.491, 6.887, 5.485], [6.874, 3.979, 0.633], [2.804, 8.877, 3.825], [9.522, 6.055, 2.97], [5.194, 0.234, 10.563], [6.828, 0.98, 5.091], [1.12, 4.776, 1.755], [7.782, 8.286, 4.05], [8.621, 1.443, 2.995], [10.125, 5.362, 10.46], [0.072, 2.945, 3.807], [7.881, 4.434, 7.619], [0.325, 2.788, 9.113], [5.21, 0.32, 8.11], [2.576, 9.272, 1.438], [5.453, 4.696, 6.66], [1.291, 1.892, 6.789], [7.092, 6.444, 1.53], [9.37, 7.936, 1.377], [0.149, 4.59, 7.39], [7.615, 9.771, 6.909], [10.361, 9.848, 7.691], [6.581, 5.71, 4.122], [2.711, 4.226, 6.523], [5.062, 4.972, 9.688], [4.713, 4.716, 1.9], [8.359, 8.559, 9.483], [1.838, 0.634, 4.373], [2.107, 6.835, 6.011], [3.281, 2.209, 8.481], [8.041, 3.428, 5.067], [7.173, 9.346, 1.654], [2.667, 9.599, 6.59], [3.487, 6.346, 8.288], [9.037, 5.569, 5.568], [1.135, 0.585, 2.058], [4.127, 0.775, 2.66], [0.756, 7.729, 10.46], [8.141, 3.863, 2.666], [0.648, 5.121, 4.776], [5.668, 8.398, 7.881], [7.904, 1.001, 0.154], [10.086, 9.661, 2.961], [2.185, 4.32, 9.799], [5.738, 3.271, 3.674], [1.071, 7.515, 2.344], [3.118, 8.904, 9.279], [2.943, 3.126, 3.289], [8.88, 1.737, 7.424], [10.152, 2.659, 1.103], [6.407, 1.7, 2.066], [5.695, 8.246, 10.468], [6.104, 2.803, 8.849], [2.884, 6.011, 3.383], [10.436, 9.997, 10.326], [5.221, 9.19, 5.26], [9.303, 7.334, 7.511], [10.402, 7.779, 5.084], [4.142, 2.729, 0.483], [3.14, 6.593, 0.561], [4.944, 7.68, 2.878], [4.271, 1.13, 5.83], [9.814, 0.464, 5.232]], "Ti": [[10.181, 8.504, 8.891], [3.828, 4.688, 0.233], [7.398, 7.702, 7.889], [3.87, 5.613, 6.699], [2.413, 7.292, 9.422], [3.128, 7.44, 2.275], [4.458, 2.601, 2.413], [7.118, 4.996, 5.969], [5.797, 0.055, 6.25], [4.828, 1.78, 9.368], [6.506, 4.961, 2.335], [9.468, 4.506, 4.145], [7.365, 7.899, 0.454], [10.513, 6.428, 1.349], [0.515, 3.897, 0.094], [1.838, 4.545, 3.466], [4.902, 9.311, 9.222], [6.874, 4.509, 9.341], [3.151, 8.251, 5.506], [9.343, 3.326, 8.058], [9.486, 7.956, 3.551], [2.573, 0.751, 6.071]]}}, "run_times": ["melt and quench on the learned potential PET-MAD-S 1.6 (with VASP's single points, to correct its pressure), 6 runs (98 to 102 atoms): 7,779 to 10,566 s each on 4 vCPUs (AMD EPYC).", "r²SCAN+rVV10 relaxation in VASP, 6 runs (98 to 102 atoms): 965 to 2,760 s each on 16 vCPUs (AMD EPYC).", "r²SCAN response to a field in VASP, 4 runs (98 to 102 atoms): 1,740 to 2,277 s each on 16 vCPUs (AMD EPYC, Intel Xeon).", "r²SCAN+rVV10 force constants in VASP, 4 runs (98 to 102 atoms): 1,225 to 1,738 s each on 16 vCPUs (AMD EPYC).", "r²SCAN+rVV10 elastic constants in VASP, 6 runs (98 to 102 atoms): 1,862 to 3,244 s each on 16 vCPUs (AMD EPYC, Intel Xeon).", "HSE06 levels in VASP, 4 runs (98 to 102 atoms): 212 to 387 s each on 16 vCPUs (AMD EPYC, Intel Xeon).", "r²SCAN optical spectrum in VASP, 4 runs (98 to 102 atoms): 773 to 1,300 s each on 16 vCPUs (AMD EPYC, Intel Xeon)."]}